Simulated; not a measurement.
{"formula": "Cr2Fe5", "space_group": "I4/mmm", "property": "orbital make-up of the electronic states", "method": {"name": "r²SCAN, with Löwdin's projections of the states", "program": "our DFT code", "known_error": "In our tests on 61 crystals, our DFT code and VASP agreed within 0.05 eV on a centre and 1 point on a share nine times in ten, but another choice of orbitals often changes a share by 10 to 60% of itself, and typically moves a centre by 0.1 eV, or by 0.3 for an early metal's d and 0.7 for a metal's p."}, "notes": ["Our DFT code projects the states on free atoms' orbitals, made orthogonal by Löwdin's method, and our own script averages over energy, so counts and shares are approximate.", "A shell's centre is the mean energy of the middle 80% of its filled states, over all its element's atoms, and its marks are the means around their 10% and 90% points. Its count includes its share of the bonds, so a formally empty shell has one too.", "Energies are from the Fermi level, and states are counted down to −12 eV, or −17 for Cr 3d. A shell may have gaps between its marks, so its centre is a mean and needn't be a level. Weight in a distant band can pull a mark far out, and the centre too.", "Densities of states are of both spins, and are converged to about 5%, except beside narrow peaks and in dips. Those at the Fermi level are averaged over about 0.1 eV, so beside a steep edge they take in its tail.", "The rest of the states lies in shells that aren't named, such as most elements' outer s, or in no orbital, as between the atoms. Most metals' empty p shells aren't projected on, so their neighbours' counts and shares take in part of that weight.", "The remaining notes are on the crystal's structure and ground state.", "r²SCAN puts the magnetic metals Cr, Fe and Co too low in energy beside many of their compounds, so one that has been made can seem unstable, most of all where that element is among its competing phases.", "r²SCAN can give a metal moments that are too large, or that the real one lacks, and can choose the wrong order."], "structure": {"cell": {"a": 2.891, "c": 20.229}, "sites": [["Cr", "4e", 0, 0, 0.2866], ["Fe", "2a", 0, 0, 0], ["Fe", "4e", 0, 0, 0.1384], ["Fe", "4e", 0, 0, 0.4296]], "relaxed_in": "r²SCAN", "starting_structure": "a calculated one from the Alexandria database"}, "values": {"filled_shells": {"Cr 3d": {"electrons_per_atom": 5.1, "centre_eV": -2.85, "lower_mark_eV": -4.5, "upper_mark_eV": -1.3}, "Fe 3d": {"electrons_per_atom": 6.7, "centre_eV": -2.68, "lower_mark_eV": -4.7, "upper_mark_eV": -0.9}}, "states_at_the_fermi_level_per_eV_per_atom": 0.58, "mean_states_per_eV_per_atom_in_ranges_from_the_fermi_level": {"−1.5 to 0 eV": 0.95, "−0.3 to 0 eV": 0.58, "0 to 0.3 eV": 0.62, "0 to 1.5 eV": 1.01}, "shares_at_the_fermi_level_percent": {"Fe 3d": 60, "Cr 3d": 22, "the rest": 18}, "states_at_the_fermi_level_per_eV_per_atom_of_its_element": {"Cr 3d": 0.45, "Fe 3d": 0.48}}, "ground_state": {"method": "r²SCAN", "program": "our DFT code", "energy_above_hull_meV_per_atom": 78, "magnetic_order": "antiferromagnetic"}, "notes_on_the_results": {"notes": ["Within 1.5 eV of the Fermi level the density of states, per eV and atom and averaged over about 0.1 eV, is highest (1.48) at the lower end of that range. Within 1.5 eV of the Fermi level it is lowest (0.56) at −0.10 eV."]}, "run_times": {"this_property": ["Our DFT code, r²SCAN single point with density of states (14 atoms, 432 k-points, 2,116-point k-mesh for the density of states, spin-polarised): 33 s on 16 vCPUs (AMD EPYC)."]}}